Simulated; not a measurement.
{"material": "amorphous Bi₆₁La₂₅Si₁₄ oxide", "family": "optical oxide films and glasses", "design": {"base": "Bi", "second": "La", "second_percent": 25, "third": "Si", "third_percent": 14, "fourth": null, "fourth_percent": 0}, "nominal_atomic_percent": {"Bi": 23.74, "La": 9.73, "O": 61.09, "Si": 5.45}, "method": "One cell of this glass, which learned potentials quenched from the melt and DFT then relaxed. One cell's values scatter about the glass's. Springs kept the hot anions from pairing. So fast a quench leaves more disorder than a real glass has, and the composition may really crystallise or unmix. VASP then calculated the cells in r²SCAN+rVV10 at one k-point, without spin. A cell counts as relaxed if no force is over 0.15 eV/Å. A learned potential proposes how the ions follow a strain or a field, and directions in which it slides are pinned. That can leave one cell's modulus a fifth too high. The moduli are Voigt's averages, an upper bound. Neighbours are counted within 1.32 times the cation's usual distance to its three nearest anions, and their means are over the cations. The mean bond length averages each kind of bond's median. The formation energy is from the elements' crystals and molecules, whose runs had their own cutoff and k-meshes, with no correction. ε∞ and the Born charges are plain r²SCAN's. ε∞ and the Born charges are from our DFT code, by perturbation theory on a 3×3×3 mesh, and the ions' part of κ from its r²SCAN+rVV10 forces at one k-point. For the charges and the ions' part, our DFT code first relaxed each cell's atoms and volume again, in r²SCAN+rVV10. ε∞, the other values and any relaxed structure shown are of the cells as VASP had relaxed them. The spectrum is VASP's r²SCAN+U, with a U of 3 eV on La's 4f shell, in Dudarev's form. It is of independent electrons on a 2×2×2 mesh, with the empty bands raised by HSE06's shift from r²SCAN+U's levels. Tauc's line is fitted where α is 30,000 to 200,000 per cm, and no gap is given where it ends well below the cells' lowest transitions. The index is at 633 nm, from our DFT code's ε∞, with that spectrum's dispersion.", "check_against_measurements": {"summary": "Against measurements on dense films and bulk glasses of oxides and oxynitrides, this method's mean error, and its root-mean-square error in a change, were: density 1% low and 5% (45 cases); Young's modulus 18% low and 21% (29 cases); index 1% high and 3% (34 cases); dielectric constant κ 3% low and 37% (76 cases); Tauc gap 13% low and 23% (31 cases, and 1 with no value). Over amorphous materials of all sorts, they were 1% high and 2% for 50 bond lengths, and 1% high and 13% for 53 coordination numbers. No formation energy or thermal conductivity was compared. Those cases had ε∞, the Born charges and the forces from VASP, so the index and κ with our DFT code's haven't been compared with measurements. Those cases had no U on La, so the Tauc gap and the index with it haven't been compared with measurements.", "properties": {"density": {"bar": "met", "least_change_taken_as_resolved": "12%"}, "Young's modulus": {"bar": "missed, with an error in a change of 21% (23% among films), against a bar of 11% and 64% for predicting no change", "least_change_taken_as_resolved": "26%"}, "refractive index": {"bar": "missed, with an error in a change of 4.1% among films, against a bar of 3.5% and 19% for predicting no change", "least_change_taken_as_resolved": "7%"}, "dielectric constant κ": {"bar": "missed, with an error in a change of 37% (45% among films), against a bar of 15% and 90% for predicting no change", "least_change_taken_as_resolved": "57%"}, "Tauc gap": {"bar": "missed, with an error in a change of 23%, against a bar of 9% and 39% for predicting no change", "least_change_taken_as_resolved": "26%"}, "mean bond length": {"bar": "missed, with an error in a change of 2.7% among films, against a bar of 2% and 22% for predicting no change", "least_change_taken_as_resolved": "4%"}, "mean coordination number": {"bar": "missed, with an error in a change of 13% (15% among films), against a bar of 10% and 69% for predicting no change", "least_change_taken_as_resolved": "17%"}}}, "doubts": ["Our DFT code's relaxation rearranged it, moving an atom by 1.9 Å, so the ions' part of its κ is of a different structure from its other values."], "atoms_in_the_cell": {"Bi": 24, "La": 10, "O": 61, "Si": 5}, "density_g_per_cm3": 7.122, "youngs_modulus_gpa": null, "mean_coordination": 5.026, "mean_bond_length_angstrom": 2.248, "formation_energy_ev_per_atom": -2.157, "static_dielectric_constant": 21.686, "refractive_index": 2.179, "tauc_gap_ev": 3.346, "bulk_modulus_gpa": null, "shear_modulus_gpa": null, "electronic_dielectric_constant": 4.474, "hse06_gap_between_levels_at_gamma_ev": 3.508, "failures": [], "structure_from_the_learned_potential": {"cubic_cell_side_angstrom": 12.214, "positions_angstrom": {"Bi": [[4.59, 0.202, 9.756], [9.924, 1.011, 7.176], [3.053, 8.379, 5.984], [9.995, 8.706, 0.571], [7.32, 10.494, 6.513], [6.97, 3.506, 10.761], [7.298, 10.906, 2.022], [4.732, 1.002, 4.999], [6.495, 6.467, 2.215], [0.467, 5.69, 4.004], [10.44, 11.734, 4.192], [9.004, 7.253, 7.849], [9.719, 1.422, 0.192], [1.907, 11.884, 7.474], [0.59, 2.602, 9.821], [4.294, 0.454, 1.14], [7.839, 10.882, 10.82], [9.583, 5.112, 1.586], [3.112, 3.674, 7.689], [5.537, 6.144, 8.443], [1.944, 11.487, 3.624], [11.191, 10.746, 10.255], [2.783, 7.131, 1.516], [5.146, 4.387, 4.941]], "La": [[3.548, 4.231, 11.724], [8.971, 4.243, 5.56], [9.181, 7.848, 4.512], [0.544, 2.375, 1.598], [0.22, 5.843, 7.889], [0.745, 2.222, 5.413], [1.955, 8.502, 9.744], [11.852, 9.444, 6.559], [0.135, 5.676, 11.68], [6.915, 2.675, 2.018]], "O": [[6.453, 10.819, 0.103], [10.588, 5.719, 4.186], [10.041, 4.791, 7.618], [5.502, 10.47, 9.325], [9.283, 11.499, 0.088], [0.845, 6.28, 1.97], [10.607, 2.376, 5.74], [5.559, 7.439, 3.94], [11.291, 4.58, 9.832], [3.323, 0.88, 2.957], [1.423, 4.282, 6.51], [3.78, 0.457, 7.912], [0.344, 0.087, 10.761], [1.424, 3.651, 12.175], [0.381, 0.683, 3.395], [6.264, 3.898, 6.742], [5.687, 9.62, 2.473], [4.834, 2.441, 0.66], [0.59, 3.699, 3.504], [8.745, 8.999, 11.106], [1.074, 1.675, 7.817], [2.6, 1.498, 10.501], [10.387, 2.395, 8.973], [6.354, 2.289, 8.975], [7.8, 1.714, 11.695], [3.94, 5.641, 7.204], [0.37, 7.025, 9.821], [6.134, 1.126, 6.663], [10.818, 7.356, 6.815], [11.769, 9.33, 11.646], [3.942, 5.442, 1.561], [1.606, 9.739, 5.32], [1.834, 4.312, 9.393], [2.332, 0.305, 5.453], [6.106, 8.698, 7.434], [4.474, 7.885, 9.308], [4.507, 9.782, 4.873], [3.655, 2.815, 5.495], [1.431, 7.846, 7.406], [6.146, 0.37, 2.401], [8.206, 6.412, 6.13], [2.837, 11.169, 10.593], [3.55, 9.656, 7.691], [8.985, 9.255, 6.943], [10.281, 6.643, 0.207], [11.623, 11.898, 5.968], [0.271, 10.033, 8.826], [9.052, 1.701, 2.112], [2.384, 6.776, 11.746], [7.174, 9.474, 4.634], [4.926, 4.876, 9.96], [8.357, 7.506, 2.366], [1.92, 0.414, 0.605], [7.735, 4.545, 0.655], [8.801, 11.913, 5.588], [8.59, 4.357, 9.751], [5.922, 2.608, 4.134], [10.665, 9.613, 4.348], [10.96, 3.754, 0.71], [8.316, 2.499, 7.094], [7.161, 4.91, 3.533]], "Si": [[5.66, 9.068, 4.014], [4.957, 9.213, 8.446], [6.715, 2.419, 7.395], [1.918, 0.168, 11.22], [9.995, 3.971, 9.042]]}}, "structure_relaxed_by_dft": {"cubic_cell_side_angstrom": 12.059, "positions_angstrom": {"Bi": [[4.683, 0.443, 9.538], [9.95, 0.936, 7.152], [3.072, 8.238, 5.876], [9.809, 8.632, 0.657], [7.257, 10.456, 6.47], [6.897, 3.51, 10.688], [7.195, 10.804, 1.933], [4.615, 0.926, 4.854], [6.338, 6.433, 2.101], [0.38, 5.681, 4.041], [10.304, 11.611, 4.074], [8.989, 7.121, 7.8], [9.684, 1.369, 0.22], [1.902, 11.729, 7.442], [0.618, 2.545, 9.799], [4.181, 0.503, 1.046], [7.722, 10.777, 10.608], [9.413, 5.034, 1.648], [3.161, 3.625, 7.625], [5.588, 6.169, 8.314], [1.915, 11.235, 3.511], [10.974, 10.493, 10.088], [2.733, 7.253, 1.633], [5.03, 4.374, 4.846]], "La": [[3.573, 4.44, 11.668], [8.807, 4.104, 5.568], [8.936, 7.74, 4.477], [0.651, 2.348, 1.619], [0.277, 5.748, 7.827], [0.819, 2.193, 5.35], [1.983, 8.452, 9.677], [11.708, 9.273, 6.387], [0.132, 5.682, 11.602], [6.83, 2.62, 2.015]], "O": [[6.287, 10.876, 0.019], [10.324, 5.595, 3.967], [9.99, 4.664, 7.559], [5.557, 10.455, 9.069], [9.197, 11.291, 0.092], [0.829, 6.34, 2.047], [10.506, 2.343, 5.676], [5.562, 7.385, 3.959], [11.228, 4.496, 9.774], [3.179, 0.979, 2.872], [1.461, 4.247, 6.444], [3.782, 0.585, 7.707], [0.217, 0.052, 10.593], [1.516, 3.64, 12.045], [0.283, 0.566, 3.319], [6.219, 3.751, 6.597], [5.613, 9.415, 2.314], [4.79, 2.505, 0.572], [0.628, 3.694, 3.498], [8.515, 8.846, 11.019], [1.005, 1.675, 7.746], [2.569, 1.202, 10.302], [10.245, 2.307, 9.07], [6.07, 2.114, 8.788], [7.763, 1.674, 11.546], [3.987, 5.606, 7.081], [0.356, 6.962, 9.735], [6.194, 0.956, 6.432], [10.709, 7.154, 6.567], [11.621, 9.146, 11.533], [3.935, 5.554, 1.78], [1.546, 9.458, 5.03], [1.906, 4.266, 9.336], [2.297, 0.2, 5.361], [5.962, 8.561, 7.215], [4.491, 7.879, 9.235], [4.38, 9.761, 4.68], [3.557, 2.757, 5.429], [1.455, 7.722, 7.258], [5.962, 0.358, 2.427], [8.031, 6.268, 6.15], [2.547, 10.663, 10.589], [3.493, 9.605, 7.567], [8.919, 9.127, 6.889], [10.142, 6.554, 0.303], [11.527, 11.72, 5.879], [0.245, 9.879, 8.627], [8.927, 1.615, 2.15], [2.42, 6.774, 11.691], [7.069, 9.552, 4.494], [4.966, 4.893, 9.872], [8.292, 7.406, 2.285], [1.795, 0.312, 0.606], [7.435, 4.551, 0.58], [8.755, 11.828, 5.612], [8.513, 4.408, 9.676], [5.794, 2.581, 4.043], [10.475, 9.45, 4.212], [10.864, 3.694, 0.772], [8.248, 2.4, 7.196], [7.006, 4.864, 3.438]], "Si": [[5.582, 9.02, 3.907], [4.918, 9.172, 8.294], [6.63, 2.262, 7.246], [1.793, 11.998, 11.08], [9.903, 3.895, 9.014]]}}, "notes_on_the_results": {"why_null": "Values of youngs_modulus_gpa, bulk_modulus_gpa and shear_modulus_gpa that aren't known to be sound are left out."}, "run_times": ["r²SCAN response to a field in our DFT code, 8 runs (98 to 103 atoms): 40 to 48 s each on one H100.", "r²SCAN+rVV10 relaxation in our DFT code, 4 runs (98 to 103 atoms): 117 to 550 s each on 8 vCPUs (AMD EPYC, Intel Xeon).", "r²SCAN+rVV10 force constants in our DFT code, along moves proposed by the learned potential PET-MAD-S 1.6, 4 runs (98 to 103 atoms): 186 to 487 s each on 8 vCPUs (AMD EPYC, Intel Xeon)."]}